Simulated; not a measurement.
{"material": "amorphous La₄₆Hf₄₀Sc₁₄ oxide", "family": "amorphous high-κ oxides", "design": {"base": "La", "second": "Hf", "second_percent": 40, "third": "Sc", "third_percent": 14, "fourth": null, "fourth_percent": 0, "nitrogen": 0}, "nominal_atomic_percent": {"Hf": 14.81, "La": 17.04, "O": 62.96, "Sc": 5.19}, "method": "One cell of this glass, which learned potentials quenched from the melt and DFT then relaxed. One cell's values scatter about the glass's. Springs kept the hot anions from pairing. So fast a quench leaves more disorder than a real glass has, and the composition may really crystallise or unmix. VASP then calculated the cells in r²SCAN+rVV10 at one k-point, without spin. A cell counts as relaxed if no force is over 0.15 eV/Å. A learned potential proposes how the ions follow a strain or a field, and directions in which it slides are pinned. That can leave one cell's modulus a fifth too high. The moduli are Voigt's averages, an upper bound. Neighbours are counted within 1.32 times the cation's usual distance to its three nearest anions, and their means are over the cations. The mean bond length averages each kind of bond's median. The formation energy is from the elements' crystals and molecules, whose runs had their own cutoff and k-meshes, with no correction. The electrons' responses are plain r²SCAN's. The spectrum is of independent electrons on a finer mesh, with the empty bands raised by HSE06's shift. Tauc's line is fitted where α is 30,000 to 200,000 per cm, and no gap is given where it ends well below the cells' lowest transitions. The index is at 633 nm, from ε∞ in a finite field, with that spectrum's dispersion.", "check_against_measurements": {"summary": "Against measurements on dense films and bulk glasses of oxides and oxynitrides, this method's mean error, and its root-mean-square error in a change, were: density 1% low and 5% (45 cases); Young's modulus 18% low and 21% (29 cases); index 1% high and 3% (34 cases); dielectric constant κ 3% low and 37% (76 cases); Tauc gap 13% low and 23% (31 cases, and 1 with no value). Over amorphous materials of all sorts, they were 1% high and 2% for 50 bond lengths, and 1% high and 13% for 53 coordination numbers. No formation energy or thermal conductivity was compared.", "properties": {"density": {"bar": "met", "least_change_taken_as_resolved": "12%"}, "Young's modulus": {"bar": "missed, with an error in a change of 21% (23% among films), against a bar of 11% and 64% for predicting no change", "least_change_taken_as_resolved": "26%"}, "refractive index": {"bar": "missed, with an error in a change of 4.1% among films, against a bar of 3.5% and 19% for predicting no change", "least_change_taken_as_resolved": "7%"}, "dielectric constant κ": {"bar": "missed, with an error in a change of 37% (45% among films), against a bar of 15% and 90% for predicting no change", "least_change_taken_as_resolved": "57%"}, "Tauc gap": {"bar": "missed, with an error in a change of 23%, against a bar of 9% and 39% for predicting no change", "least_change_taken_as_resolved": "26%"}, "mean bond length": {"bar": "missed, with an error in a change of 2.7% among films, against a bar of 2% and 22% for predicting no change", "least_change_taken_as_resolved": "4%"}, "mean coordination number": {"bar": "missed, with an error in a change of 13% (15% among films), against a bar of 10% and 69% for predicting no change", "least_change_taken_as_resolved": "17%"}}}, "known_limit": "In the comparison with measurements, five of nine films with much La or Zr had a calculated κ of 1.6 to 1.8 times the measured one, though two of LaLuO₃ had a third too little. So a rise in κ that comes from adding either may not be real.", "atoms_in_the_cell": {"Hf": 14, "La": 17, "O": 61, "Sc": 5}, "density_g_per_cm3": 7.386, "youngs_modulus_gpa": 119.37, "mean_coordination": 6.694, "mean_bond_length_angstrom": 2.298, "formation_energy_ev_per_atom": -3.775, "static_dielectric_constant": 24.905, "refractive_index": 2.101, "tauc_gap_ev": 5.269, "bulk_modulus_gpa": 105.834, "shear_modulus_gpa": 45.491, "electronic_dielectric_constant": 4.284, "hse06_gap_between_levels_at_gamma_ev": 5.136, "failures": [], "structure_from_the_learned_potential": {"cubic_cell_side_angstrom": 11.115, "positions_angstrom": {"Hf": [[1.929, 7.836, 3.501], [6.461, 9.852, 7.148], [7.72, 1.122, 4.166], [4.839, 8.035, 9.373], [2.084, 0.77, 1.679], [4.661, 2.548, 5.217], [0.754, 6.703, 0.659], [10.129, 3.347, 1.887], [7.552, 9.216, 3.789], [10.84, 1.173, 4.718], [4.882, 2.533, 1.702], [9.496, 6.669, 2.557], [1.584, 9.919, 9.622], [2.551, 10.41, 6.596]], "La": [[8.034, 6.714, 6.902], [10.114, 4.419, 9.201], [7.531, 2.868, 7.295], [4.641, 7.192, 5.711], [10.735, 5.042, 5.427], [4.394, 10.578, 3.919], [7.062, 5.773, 0.024], [1.511, 6.664, 8.321], [4.76, 1.2, 9.278], [6.798, 10.248, 0.564], [10.683, 8.917, 5.897], [2.375, 4.151, 3.225], [9.497, 8.368, 9.615], [1.808, 2.56, 7.304], [4.816, 4.689, 8.199], [10.09, 10.335, 1.922], [6.884, 4.761, 3.714]], "O": [[0.209, 5.267, 2.059], [1.173, 5.311, 10.377], [6.214, 7.912, 7.825], [0.69, 0.271, 6.268], [9.444, 10.332, 4.422], [3.954, 7.94, 3.562], [6.045, 1.362, 0.217], [5.199, 2.464, 7.192], [9.268, 4.647, 3.339], [6.745, 10.719, 5.16], [0.706, 0.332, 3.153], [8.561, 9.413, 7.331], [0.741, 4.586, 7.487], [5.7, 8.178, 0.145], [2.539, 7.11, 1.583], [4.74, 3.877, 3.554], [3.207, 8.866, 10.262], [0.627, 2.583, 9.648], [8.674, 8.555, 2.32], [1.682, 6.266, 4.609], [9.11, 1.971, 9.075], [0.643, 2.929, 4.894], [8.911, 10.137, 10.928], [1.91, 9.251, 4.958], [6.733, 3.601, 9.526], [3.263, 3.245, 9.106], [6.613, 3.627, 1.44], [3.447, 0.943, 5.685], [2.658, 0.205, 8.472], [8.393, 6.313, 9.243], [9.087, 4.564, 6.973], [6.15, 5.353, 6.207], [9.835, 6.896, 0.487], [7.511, 6.325, 2.243], [0.651, 8.116, 10.183], [10.749, 10.657, 8.904], [3.368, 1.565, 0.27], [9.448, 2.017, 3.396], [1.577, 9.017, 7.724], [6.839, 2.752, 5.047], [0.199, 8.044, 2.443], [7.139, 0.511, 7.865], [3.137, 10.107, 1.953], [6.774, 8.052, 5.219], [3.521, 3.994, 1.182], [9.449, 1.663, 0.771], [10.514, 7.166, 7.398], [3.286, 3.827, 5.838], [0.894, 10.998, 0.163], [5.885, 9.317, 2.605], [3.252, 1.772, 2.998], [3.719, 6.905, 7.843], [5.549, 10.024, 9.086], [5.722, 1.352, 3.314], [4.455, 9.588, 6.36], [9.102, 4.134, 0.308], [9.564, 7.112, 4.635], [5.135, 6.095, 9.927], [9.137, 1.368, 6.007], [7.836, 11.039, 2.547], [0.951, 2.676, 1.482]], "Sc": [[9.153, 0.272, 7.753], [2.198, 3.384, 10.826], [4.15, 8.384, 1.478], [7.696, 2.59, 11.018], [10.553, 1.117, 10.284]]}}, "structure_relaxed_by_dft": {"cubic_cell_side_angstrom": 11.086, "positions_angstrom": {"Hf": [[1.931, 7.859, 3.472], [6.44, 9.802, 7.105], [7.7, 1.108, 4.152], [4.82, 8.005, 9.357], [2.085, 0.77, 1.692], [4.647, 2.546, 5.188], [0.753, 6.692, 0.662], [10.113, 3.344, 1.89], [7.549, 9.166, 3.766], [10.813, 1.184, 4.707], [4.865, 2.536, 1.702], [9.467, 6.665, 2.547], [1.582, 9.894, 9.599], [2.542, 10.387, 6.584]], "La": [[7.997, 6.69, 6.875], [10.079, 4.386, 9.17], [7.507, 2.837, 7.27], [4.609, 7.145, 5.69], [10.725, 5.059, 5.419], [4.395, 10.539, 3.924], [7.054, 5.765, 0.038], [1.513, 6.634, 8.316], [4.76, 1.187, 9.249], [6.789, 10.221, 0.554], [10.667, 8.905, 5.882], [2.364, 4.152, 3.225], [9.48, 8.34, 9.586], [1.828, 2.551, 7.268], [4.815, 4.675, 8.206], [10.062, 10.329, 1.91], [6.877, 4.749, 3.725]], "O": [[0.213, 5.251, 2.069], [1.165, 5.28, 10.367], [6.186, 7.873, 7.809], [0.672, 0.289, 6.27], [9.414, 10.301, 4.401], [3.96, 7.9, 3.559], [6.036, 1.359, 0.219], [5.162, 2.454, 7.177], [9.251, 4.647, 3.34], [6.722, 10.676, 5.137], [0.701, 0.339, 3.153], [8.544, 9.369, 7.296], [0.745, 4.565, 7.469], [5.727, 8.15, 0.133], [2.534, 7.092, 1.586], [4.734, 3.875, 3.528], [3.203, 8.844, 10.259], [0.618, 2.561, 9.644], [8.644, 8.546, 2.256], [1.67, 6.305, 4.614], [9.09, 1.953, 9.036], [0.636, 2.942, 4.871], [8.898, 10.158, 10.846], [1.919, 9.273, 4.925], [6.736, 3.589, 9.494], [3.252, 3.238, 9.087], [6.61, 3.624, 1.435], [3.427, 0.955, 5.684], [2.654, 0.204, 8.463], [8.362, 6.297, 9.209], [9.059, 4.54, 6.926], [6.124, 5.321, 6.17], [9.798, 6.871, 0.478], [7.472, 6.342, 2.271], [0.657, 8.086, 10.167], [10.736, 10.6, 8.866], [3.374, 1.567, 0.294], [9.419, 2.003, 3.377], [1.576, 8.983, 7.699], [6.812, 2.736, 5.032], [0.19, 8.035, 2.421], [7.12, 0.489, 7.839], [3.108, 10.058, 1.972], [6.723, 8.052, 5.223], [3.509, 4.0, 1.18], [9.435, 1.658, 0.777], [10.493, 7.128, 7.359], [3.275, 3.842, 5.794], [0.899, 10.968, 0.173], [5.865, 9.278, 2.586], [3.255, 1.77, 3.016], [3.706, 6.893, 7.838], [5.514, 9.991, 9.045], [5.716, 1.355, 3.3], [4.434, 9.566, 6.33], [9.088, 4.13, 0.316], [9.485, 7.15, 4.609], [5.089, 6.065, 9.944], [9.097, 1.335, 5.978], [7.805, 10.99, 2.54], [0.962, 2.674, 1.502]], "Sc": [[9.132, 0.252, 7.728], [2.184, 3.38, 10.801], [4.166, 8.352, 1.478], [7.68, 2.579, 10.998], [10.515, 1.088, 10.254]]}}, "run_times": ["melt and quench on the learned potential PET-MAD-S 1.6 (with VASP's single points, to correct its pressure), 6 runs (97 to 100 atoms): 4,111 to 6,895 s each on 4 vCPUs (Intel Xeon).", "r²SCAN+rVV10 relaxation in VASP, 6 runs (97 to 100 atoms): 501 to 3,498 s each on 16 vCPUs (AMD EPYC, Intel Xeon).", "r²SCAN response to a field in VASP, 4 runs (97 to 100 atoms): 3,289 to 3,786 s each on 16 vCPUs (AMD EPYC).", "r²SCAN+rVV10 force constants in VASP, 4 runs (97 to 100 atoms): 905 to 1,857 s each on 16 vCPUs (AMD EPYC, Intel Xeon).", "r²SCAN+rVV10 elastic constants in VASP, 6 runs (97 to 100 atoms): 1,576 to 3,938 s each on 16 vCPUs (AMD EPYC).", "HSE06 levels in VASP, 4 runs (97 to 100 atoms): 358 to 601 s each on 16 vCPUs (AMD EPYC, Intel Xeon).", "r²SCAN optical spectrum in VASP, 4 runs (97 to 100 atoms): 783 to 1,439 s each on 16 vCPUs (AMD EPYC, Intel Xeon)."]}